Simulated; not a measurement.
{"property": "adsorption energy", "adsorbate": "SnF4", "adsorbate_name": "tin tetrafluoride", "adsorbate_formula": "F4Sn", "surface": "α-cristobalite SiO₂(101) with 4.9 single silanols per nm²", "series": ["Adsorption of compounds of Sn on α-cristobalite SiO₂(101) with 4.9 single silanols per nm², changing the ligands", "Adsorption of the compounds MF4 on α-cristobalite SiO₂(101) with 4.9 single silanols per nm², changing the central atom M", "Adsorption of SnF4 on the metals, nitrides and oxides that meet in selective deposition, changing the surface"], "definition": "The energy of the slab with one adsorbate, less those of the relaxed clean slab and the free adsorbate, so that a negative one means binding. It has no zero-point, thermal or spin–orbit term.", "method": "Plane-wave PAW DFT, with a dipole correction and Gaussian smearing of 0.01 eV, extrapolated to none. r²SCAN+rVV10 relaxed the slabs at a cutoff of 570 eV with the Γ point. rev-vdW-DF2, RPBE-D3, HSE06-D3 and ωB97M-V are self-consistent single points on those structures, at 510 eV (570 for ωB97M-V). D3 is the dftd3 library's, with zero damping for RPBE and Becke–Johnson damping for HSE06. The free adsorbate is in a box, at Γ. The DFT code's cutoffs are the middle of a smooth edge, and its single points have its search for lower electronic states. The slab's runs have no spin, and that with the adsorbate was tested for a magnetic state.", "slab": "The slab was cut from the bulk crystal, with two sheets of tetrahedra. Its lowest layers are held at the bulk's places, and their cut bonds are capped with H. Its top was annealed with the learned potential PET-MAD-S 1.6, and r²SCAN+rVV10 then chose among several forms. Its cell has 64 O, 32 Si and 16 H, and one adsorbate on one side, which is 0.61 per nm².", "search": "The learned potential PET-MAD with D3 and another learned potential proposed poses from 208 starts and 48 further moves. DFT took a few steps in 10 trials, and went on to relax 5. The search was for the whole molecule, and didn't look for its reactions, whose products may lie much lower. Starts were put in contact, so a barrier may lie between the gas and a structure here.", "known_errors": "Against 14 measured energies of small molecules on hydroxylated silica, r²SCAN+rVV10 failed our check. It missed them by 0.51 eV on average (95% of their mean), mostly binding too strongly, and changes between like cases by 0.30 eV (326%). The other methods' errors in the energies were 83% in rev-vdW-DF2, 78% in RPBE-D3, 101% in HSE06-D3 and 93% in ωB97M-V. All but one of those cases set a powder against the best site of a small patch of glass, which has deep hollows and strained Si. They leave out additions across a Si–O bond, by a rule made after the first results. On quartz, the one crystal, r²SCAN+rVV10's error was 5%. None of those adsorbates had F or Sn. In 76 adsorptions of molecules on silicon and, less often, its oxide and nitride, mostly weak ones, the mean differences from our values corrected to CCSD(T) were 8% (0.05 eV) for r²SCAN+rVV10, 10% for rev-vdW-DF2, 12% for ωB97M-V, 15% for RPBE-D3 and 17% for HSE06-D3. In 70 random cases, two searches that were at least as thorough as this one differed by over 0.05 eV in five (by up to 1.2 eV, or about 50%), and in a sixth only one of them found a minimum with the molecule whole. So a lower structure is missed in a few per cent or more. In 25 cases, 1.3 to 2 times the area moved the energy by 0.02 eV on average (1%), and 0.19 at most. In 27 cases on nine crystalline faces, a slab half as thick again moved it by 0.01 eV on average (1%) and 0.08 at most, but on rutile TiO₂(110) the thickness moved it by up to 0.3 eV (12%).", "adsorption_energy_eV": {"r²SCAN+rVV10": -1.72, "rev-vdW-DF2": -1.32, "RPBE-D3": -0.89, "HSE06-D3": -1.56, "ωB97M-V": -1.58}, "agreement": "The 5 functionals agree on the sign. They span 0.83 eV, or 48% of r²SCAN+rVV10's value.", "log10_of_the_desorption_rate_per_s": {"about": "Only an estimate, which takes the binding energy for the barrier. Its prefactor of 1e16 per second is assumed, and could be off by two or three powers of ten. Each 0.1 eV of error in the energy is about another, and r²SCAN+rVV10 mostly binds too strongly, so the true rate is probably higher, and may lie outside the range. A reaction may come first.", "150 °C": {"r²SCAN+rVV10": -4, "range_over_the_functionals": [-4, 5]}, "300 °C": {"r²SCAN+rVV10": 1, "range_over_the_functionals": [1, 8]}}, "in_r²SCAN+rVV10": {"geometry": {"about": "A bond here is a distance within 0.4 Å of the sum of two covalent radii, or 0.3 Å with H.", "binding": "Its Sn is bonded to 2 O of the surface. It accepts 2 hydrogen bonds.", "bonds_to_the_surface": {"adsorbate Sn (which had bonds to 4 F) to surface O (which had bonds to 1 H and 1 Si)": {"ang": [2.23, 2.29], "bond_index_ICOBI": [0.3, 0.27]}}, "hydrogen_bonds_ang": [{"surface O–H···F": 1.7}, {"surface O–H···F": 1.71}], "height_of_its_lowest_F_over_the_outermost_O_ang": 0.72, "its_most_changed_bonds_free_and_adsorbed_ang": {"Sn–F": [[1.883, 1.938], [1.883, 1.933], [1.883, 1.919], [1.883, 1.908]]}, "largest_move_in_the_slab_but_for_H_ang": {"O": 0.31}, "shortest_distance_to_its_periodic_images_ang": 9.09}, "parts_of_the_energy_eV": {"straining_the_slab": 0.46, "straining_the_adsorbate": 0.82, "joining_the_two_in_those_shapes": -3.0}, "rVV10's_term_within_the_whole_eV": -0.24, "bader_charges_e": {"net_on_the_adsorbate's_atoms": -0.15, "at_its_closest_bonds_before_and_after": {"adsorbate Sn (which had bonds to 4 F)": [2.72, 2.77], "surface O (which had bonds to 1 H and 1 Si)": [-1.45, -1.43]}}, "dipole_of_the_free_adsorbate_debye": 0.01, "shift_of_the_vacuum_level_on_adsorption_eV": 0.69, "vibrations": {"about": "Harmonic and unscaled. The slab is fixed but for atoms bonded to the adsorbate (unless 6.5 or more times as heavy as their partner), so some modes are partly the slab's. The zero-point change is with all of it fixed. The adsorbed list has only modes with over 12% of their kinetic energy on the adsorbate, so it may lack the Sn–O stretching against the surface, in which mostly the slab's lighter atom moves. Modes against the surface are rough, and those under 100 cm⁻¹ aren't listed.", "free_per_cm": [679, 678, 678, 645, 179, 177, 176, 134, 133], "adsorbed_per_cm": [675, 640, 629, 608, 605, 543, 315, 290, 230, 220, 215, 192, 167, 152, 111, 108], "change_of_zero_point_energy_on_adsorption_eV": 0.04}, "other_relaxed_structures": [{"binding": "Its Sn is bonded to 2 O of the surface. It accepts 2 hydrogen bonds.", "closest_bonds": ["adsorbate Sn (which had bonds to 4 F) to surface O (which had bonds to 1 H and 1 Si), 2.26 Å", "adsorbate Sn (which had bonds to 4 F) to surface O (which had bonds to 1 H and 1 Si), 2.27 Å"], "energy_from_the_same_zero_eV": -1.69}, {"binding": "Its Sn is bonded to 1 O of the surface. It accepts 1 hydrogen bond.", "closest_bonds": ["adsorbate Sn (which had bonds to 4 F) to surface O (which had bonds to 1 H and 1 Si), 2.25 Å"], "energy_from_the_same_zero_eV": -1.34}, {"binding": "It is split into F3HOSn (with OH from the slab, with no bond to the surface) and F (bonded to the surface's Si). Within the adsorbate 1 Sn–F bond opened. Within the slab 1 Si–O bond opened.", "energy_from_the_same_zero_eV": -1.2}], "structure": {"about": "In Å, from the slab's nearest atom, with z along the outward normal.", "cell_ang": [[12.857, 0.0, 0.0], [-2.052, 12.692, 0.0], [0.0, 0.0, 29.0]], "adsorbate": ["Sn -1.57 2.81 1.16", "F -0.20 2.87 2.49", "F -1.25 0.98 0.60", "F -1.85 4.71 0.94", "F -3.20 2.48 2.11"], "nearest_atoms_of_the_slab": ["H 0.00 0.00 0.00", "H -3.03 5.79 0.35", "H -3.88 2.50 0.17", "O 0.22 3.21 -0.12", "O -3.17 2.68 -0.47", "H 0.97 3.11 0.50", "O 0.66 -0.55 -0.46", "O -3.68 6.35 -0.12", "O -2.50 0.74 -2.15", "O -0.86 4.64 -1.95", "Si -3.37 2.07 -2.02", "Si 0.50 3.86 -1.63", "Si 0.38 -1.07 -1.95", "Si -3.28 7.00 -1.54", "O -1.16 -1.46 -2.27", "Si -2.63 -0.84 -2.48"]}}, "orbital_levels_from_the_vacuum_eV": {"about": "A thin slab's edges differ from a thick crystal's, and may be those of either face. An empty level within 1.2 eV of the vacuum is left out.", "r²SCAN+rVV10": {"clean_slab_over_the_whole_zone": {"highest_filled": -8.31, "lowest_empty": -1.59}, "free_adsorbate": {"highest_filled": -10.77, "lowest_empty": -4.39}, "with_the_adsorbate_on_the_mesh": {"highest_filled": -8.76, "lowest_empty": -3.48, "shares_of_those_on_the_adsorbate": [0.0, 0.69]}}, "HSE06": {"clean_slab_over_the_whole_zone": {"highest_filled": -9.17, "lowest_empty": -1.4}, "free_adsorbate": {"highest_filled": -12.02, "lowest_empty": -4.08}, "with_the_adsorbate_on_the_mesh": {"highest_filled": -9.69, "lowest_empty": -3.19, "shares_of_those_on_the_adsorbate": [0.0, 0.68]}}}, "runs_below": "They are those on the slab with its adsorbate, and any that ran out of memory. The references' had like inputs, and are left out with their warnings. The first steps were stopped after six on purpose, which the DFT code can call a failure.", "run_times": ["relaxations with a learned potential, and not DFT (117 atoms): 28 s on one shared H100.", "search for poses with the learned potential PET-MAD-S 1.6.0 and D3 (117 atoms): 1,094 s on 16 vCPUs (Intel Xeon).", "r²SCAN+rVV10 first steps from several poses in the DFT code, 3 runs (117 atoms): 179 to 483 s each on 8 vCPUs (AMD EPYC, Intel Xeon).", "r²SCAN+rVV10 relaxation, 5 runs (117 atoms): 52 to 412 s each on 8 vCPUs (AMD EPYC, Intel Xeon).", "r²SCAN+rVV10 forces at displaced structures, for vibrations, in the DFT code (117 atoms): 2,076 s on 8 vCPUs (Intel Xeon).", "run in the DFT code that needed more memory, 3 runs: 136 to 226 s each on 8 vCPUs (AMD EPYC).", "r²SCAN+rVV10 single point, 3 runs (117 atoms): 89 to 148 s each on 16 vCPUs (AMD EPYC).", "r²SCAN+rVV10 single point (117 atoms): 159 s on 8 vCPUs (AMD EPYC).", "rev-vdW-DF2 and RPBE single points (117 atoms): 45 s on 8 vCPUs (AMD EPYC).", "HSE06 single point (117 atoms): 22 s on one H200.", "ωB97M-V single point (117 atoms): 26 s on one H200."]}